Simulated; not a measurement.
{"formula": "MgRuIn", "space_group": "Cmcm", "property": "relaxed structure and formation energy", "method": {"name": "r²SCAN", "program": "dft", "known_error": "On alloys and other crystals with few anions or none in our tests, it missed measured formation enthalpies by 0.05 eV per atom and volumes by 1.5% on average. Its competing phases and elements may have used any of our builds. Put on one zero, their energies agreed within 0.13 meV per atom in nine of ten, but about one magnetic run in fifty ended in another state."}, "notes": ["A learned potential took the relaxation's first steps, and DFT finished it. No distortion of lower symmetry was looked for, except any that an order of spins or orbitals brings, so the crystal may be unstable against one.", "The hull is built from a list of measured and predicted phases of these elements, in the same method. Most of those were relaxed by a learned potential and then loosely by DFT, which in a few left the potential's cell as it was.", "In our tests the cohesive energies of 22 transition metals missed by 0.4 eV per atom on average, and a compound carries its elements' errors in proportion.", "The states at the Fermi level are averaged over about 0.1 eV.", "The formation energy is relative to hcp Mg, hcp Ru and tetragonal In.", "Our list of phases has no other structure of this formula, so none was compared."], "values": {"formation_energy_eV_per_atom": -0.095, "energy_above_hull_meV_per_atom": 90, "cohesive_energy_eV_per_atom": 3.56, "band_gap_eV": 0.0, "states_at_fermi_level_per_eV_per_atom": 0.43, "unenhanced_sommerfeld_coefficient_mJ_per_K2_per_mol_of_atoms": 1.01, "density_g_per_cm3": 7.58, "volume_Å3_per_atom": 17.54, "magnetic_order": "none", "dimensions_of_bonding": 3, "is_polar": false, "nearest_neighbours_Å": {"Ru–In": 2.71, "Mg–Ru": 2.73}, "neighbours": {"Mg": "4 Ru (2 at 2.73 and 2 at 2.74 Å), 7 In (1 at 2.90, 2 at 3.07 and 4 at 3.27 Å) and 2 Mg at 3.05 Å", "Ru": "4 In (2 at 2.71 and 2 at 2.73 Å) and 4 Mg (2 at 2.73 and 2 at 2.74 Å)", "In": "4 Ru (2 at 2.71 and 2 at 2.73 Å), 7 Mg (1 at 2.90, 2 at 3.07 and 4 at 3.27 Å) and 2 In at 3.10 Å"}, "shortest_distances_of_other_pairs_Å": {"Ru–Ru": 3.27}, "lowest_mixture_of_other_formulas": [{"formula": "Mg3Ru2", "space_group": "P4_132", "share_of_atoms": 0.556, "formation_energy_eV_per_atom": -0.138, "structure_is_from": "the Materials Project"}, {"formula": "RuIn3", "space_group": "P4_2/mnm", "share_of_atoms": 0.444, "formation_energy_eV_per_atom": -0.243, "structure_is_from": "the Materials Project"}], "energy_above_that_mixture_meV_per_atom": 90}, "structure": {"cell": {"a": 4.611, "b": 9.846, "c": 4.636}, "sites": [["Mg", "4c", 0, 0.101, 0.25], ["Ru", "4c", 0, 0.7502, 0.25], ["In", "4c", 0, 0.3954, 0.25]], "relaxed_in": "r²SCAN", "before_relaxation": {"source": "a calculated one from the Alexandria database", "space_group": "Cmcm", "cell": {"a": 4.636, "b": 9.995, "c": 4.663}, "sites": [["Mg", "4c", 0, 0.1014, 0.25], ["Ru", "4c", 0, 0.7509, 0.25], ["In", "4c", 0, 0.3952, 0.25]]}}, "notes_on_the_results": {"notes": ["No lower state came from starting with parallel or opposed spins."]}, "run_times": {"relaxation_and_ground_state": ["The learned potential PET-MAD, first guess at the structure, which DFT may not use (6 atoms): 11 s on 4 vCPUs (Intel Xeon).", "r²SCAN single point, 10 runs: from 4 s (6 atoms, 96 k-points, spin-polarised) to 34 s (6 atoms, 320 k-points, spin-polarised, light settings) on 4 vCPUs, summing to 2.0 min.", "r²SCAN single point, 2 runs (12 atoms, spin-polarised, light settings): 13 s (160 k-points) and 14 s (192 k-points) on 16 vCPUs.", "r²SCAN relaxation (6 atoms, 360 k-points, 7 steps): 10 s on 4 vCPUs (AMD EPYC).", "r²SCAN single point with band energies (6 atoms, 400 k-points, bands at 342 k-points): 7 s on 16 vCPUs (Intel Xeon).", "Together these used 19 vCPU-minutes."]}}